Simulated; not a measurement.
{"film": "amorphous Ga–Zn oxide (Ga:Zn = 1:2)", "defect": "an oxygen vacancy", "method": "Plane-wave PAW DFT in VASP 6.6.1, with the potentials In_d, Ga_d_GW, Zn, O and H, at 450 eV, in a periodic amorphous cell of about 72 metal atoms, made self-consistent at the one k-point (¼, ¼, ¼). Each run begins with a rough one in PBEsol, which in a charged cell gives a BRMIX warning, as it starts from neutral atoms. Every run is a single point at a structure that r²SCAN relaxed in our DFT code, in a cell that a learned potential had quenched. A defect's structure is a minimum from a search about one site. It needn't be the lowest there, nor its charge the stable one. The cell has one defect for about 100 O, and a uniform background cancels any charge. Its O are matched to the perfect film's by the least movement, which also names any vacant site, and a distance from the defect is from the nearest of that site and its H. r²SCAN and LAK are meta-GGAs, and HSE06 is a screened hybrid. A quadrupole coupling, as NMR sees it, is C_Q = eQV_zz/h, where V_zz is the largest principal value in size of the electric field gradient at the nucleus, with the atoms at rest and no spin. η is that tensor's asymmetry, from 0 to 1, and near 1 the sign of C_Q means little. Q is 2.85783 for ²H, −25.58 for ¹⁷O, 772 for ¹¹⁵In, 107 for ⁷¹Ga and 122 for ⁶⁷Zn, in mb (Pyykkö, Mol. Phys. 116, 1328, 2018), the last good to 8%. The cores are frozen, so their polarisation is left out. The atoms described are any H, any hydroxyl's O, the nearest metal to any H on metal and, where electrons are trapped, the nearby metal or pair of metals whose spheres gain most s electrons in r²SCAN. Beside an H, those must also match the metals that hold the electrons in our DFT code. If that leaves no O or no metal, the most changed one is added, which is that within 4 Å whose 1s level the defect moves most, up or down. In, Ga and Zn count as bonded to O within 2.65, 2.35 and 2.5 Å, and to H within 2.45, 2.2 and 2.25, and H to O within 1.3.", "film's_making": "The film is modelled by 7 cubic, periodic and stoichiometric cells of 156 atoms, with no surface and no hydrogen of their own. A learned potential cooled each from a melt, at 30 K/ps from 1,900 to 700 K, at no pressure. Most compositions were cooled more slowly, but those like this one then tend to crystallise. 1 more of this film's cells was dropped for beginning to crystallise. r²SCAN relaxed the cells to zero pressure, though a cube keeps a shear stress of about 1 GPa, and aged them: it put a vacancy (neutral, and +2) or a proton at each O, or a hydride beside each metal atom, relaxed, undid that and relaxed again, and kept any form that was over 0.04 eV lower with no O–O or metal–metal bond. A wider search can still find lower ones. A sputtered or ALD film isn't made so, and its structure may differ.", "known_errors": "Against PySCF's r²SCAN with all electrons in 11 small molecules, the gradients at In, Ga and Zn were on average 10 to 12% too small with the usual potentials, and 2 to 4% with semicore ones, which free the next s and p shells. With either they were about 4% too small at O, and 3% too large at H. In four cells of amorphous InGaZnO₄, semicore potentials raised In's by 10%, Ga's by 9% and Zn's by 4%. No value here is corrected for that. In five defects' cells with the usual potentials, a cutoff of 600 eV or four k-points moved an element's in r²SCAN by under 1% on average. No larger cell was tried, and no second code has repeated a film.", "lab_check": "Against seven measured couplings of Zn, Ga and O in crystalline oxides and hydroxides, r²SCAN's median miss was 20%, which misses our bar of 15%, LAK's 20% and HSE06's 18%. r²SCAN's were 20 to 26% too small at three Ga, 43% at the one Zn, and up to 17% too large at three O. With semicore potentials, which we tried afterwards, its median miss was 18%. We found none at In or H, or in a film.", "series": "Quadrupole couplings: oxygen vacancies in amorphous Ga–Zn oxide (Ga:Zn = 1:2)", "cell": {"name": "cell 4, site 75", "atoms_with_no_defect": "Ga24 Zn48 O84", "side_Å": 12.56, "film's_density_g/cm³": 5.14}, "charge": "0", "metals_about_the_vacant_site_in_the_perfect_film": "Ga3", "atoms_within_4_Å_of_the_defect_or_described_below,_by_their_numbers_in_this_cell,_xyz_in_Å": "the vacant site: 0.00 0.00 0.00; Ga 6: 0.24 0.40 1.35; Ga 3: 0.60 1.34 -0.91; O 89: -1.64 0.13 1.18; Ga 10: -2.25 -0.85 -0.24; O 142: 0.52 -1.12 2.34; O 79: 1.17 0.62 -2.53; O 74: -0.93 2.35 -1.59; O 72: -2.40 -0.16 -1.98; O 139: 0.85 1.77 2.54; O 114: 1.51 2.87 -0.18; O 130: -2.06 -2.57 -0.76; O 87: 1.33 -3.10 -0.24; Zn 51: 1.49 -2.61 1.66; Zn 45: -0.35 -3.52 -1.08; Zn 56: 2.39 2.42 1.55; Zn 57: 0.15 -0.69 -3.70; Ga 18: -3.34 0.80 1.60; Zn 35: -2.55 2.98 -0.49; Zn 58: -1.87 1.41 -3.20; O 75: -0.58 -2.41 -3.13", "about_this_form": ["The film doesn't go back once this defect is undone, so its changes include a lasting rearrangement."], "nuclei": [{"nucleus": "¹⁷O of atom 139", "is": "the most changed O within 4 Å", "neighbours_(and_how_many_O_each_metal_has)": "Ga at 1.85 Å (4 O), Ga at 1.91 Å (3 O), Zn at 1.94 Å (4 O)", "from_the_defect_Å": 3.21, "in_the_perfect_film": "Ga at 1.84 Å (4 O), Ga at 1.88 Å (4 O), Zn at 1.95 Å (4 O)", "moved_from_there_Å": 0.18, "in_the_perfect_film_in_r²SCAN": {"C_Q_MHz": 6.28, "η": 0.48}, "C_Q_MHz": {"r²SCAN": 5.72, "LAK": 5.31, "HSE06": 5.94}, "η": {"r²SCAN": 0.62, "LAK": 0.62, "HSE06": 0.64}}, {"nucleus": "⁷¹Ga of atom 3", "is": "a metal with a share of the trapped electrons", "neighbours": "O at 1.86, 1.92 and 1.96 Å; nearest metal Ga at 2.48 Å", "from_the_defect_Å": 1.73, "in_the_perfect_film": "O at 1.80, 1.84, 1.87 and 1.88 Å; nearest metal Zn at 3.14 Å", "moved_from_there_Å": 0.21, "s_electrons_gained_in_r²SCAN": 0.09, "in_the_perfect_film_in_r²SCAN": {"C_Q_MHz": 14.6, "η": 0.69}, "C_Q_MHz": {"r²SCAN": 22.5, "LAK": 23.1, "HSE06": 23.2}, "η": {"r²SCAN": 0.92, "LAK": 0.96, "HSE06": 0.95}}, {"nucleus": "⁷¹Ga of atom 6", "is": "a metal with a share of the trapped electrons", "neighbours": "O at 1.83, 1.90 and 1.91 Å; nearest metal Ga at 2.48 Å", "from_the_defect_Å": 1.43, "in_the_perfect_film": "O at 1.82, 1.84, 1.84 and 1.90 Å; nearest metal Ga at 2.93 Å", "moved_from_there_Å": 0.64, "s_electrons_gained_in_r²SCAN": 0.08, "in_the_perfect_film_in_r²SCAN": {"C_Q_MHz": 21.3, "η": 0.2}, "C_Q_MHz": {"r²SCAN": -25.1, "LAK": -26.1, "HSE06": -26.6}, "η": {"r²SCAN": 0.58, "LAK": 0.54, "HSE06": 0.57}}], "other_atoms_within_4_Å": {"columns": "the atom (and its neighbours), its distance from the defect in Å, C_Q in MHz in the perfect film in r²SCAN, the same here in r²SCAN, LAK and HSE06, and η here in r²SCAN", "rows": ["O 89 (Ga3) 2.02 3.95 5.45 5.08 5.69 0.31", "Ga 10 (4 O, was 5 O) 2.42 -13.0 -21.8 -21.9 -22.9 0.76", "O 142 (GaZn2, was GaZn3) 2.65 4.39 5.73 5.32 5.94 0.35", "O 79 (Ga2Zn) 2.85 5.12 5.37 4.95 5.58 0.59", "O 74 (Ga2Zn2) 2.99 -3.27 -3.43 -3.31 -3.52 0.39", "O 72 (GaZn3) 3.12 -1.94 -1.94 -1.88 -2.01 0.25", "O 114 (GaZn3) 3.25 -2.32 -1.99 -1.98 -2.01 0.22", "O 130 (GaZn3) 3.38 3.20 3.33 3.20 -3.39 0.98", "O 87 (GaZn2) 3.38 4.87 4.88 4.58 4.95 0.31", "Zn 51 (4 O) 3.43 -25.0 -17.4 -17.5 -18.0 0.40", "Zn 45 (5 O, was 4 O) 3.69 25.0 -15.4 -15.6 -16.1 0.66", "Zn 56 (4 O) 3.74 10.5 11.3 11.3 11.6 0.83", "Zn 57 (4 O) 3.77 15.4 -14.1 -14.3 -14.6 0.74", "Ga 18 (4 O) 3.79 19.1 25.1 25.0 26.2 0.71", "Zn 35 (4 O) 3.95 31.8 31.3 31.8 31.7 0.24", "Zn 58 (5 O) 3.97 28.1 29.0 29.7 29.1 0.45", "O 75 (GaZn3) 3.99 -2.79 -3.08 -2.95 -3.19 0.56"]}, "run_times": ["r²SCAN ground state, with core levels and field gradients, in VASP, 2 runs (155 to 156 atoms): 518 to 521 s each on 16 vCPUs (AMD EPYC, Intel Xeon).", "LAK ground state, with core levels and field gradients, in VASP (155 atoms): 450 s on 16 vCPUs (Intel Xeon).", "HSE06 ground state, with core levels and field gradients, in VASP (155 atoms): 2,414 s on 16 vCPUs (Intel Xeon)."]}